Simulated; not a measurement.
{"formula": "GaVI4", "space_group": "P2/m", "property": "electric field gradients and quadrupole couplings", "method": {"name": "r²SCAN+U+rVV10 (U = 1 eV on V)", "program": "dft", "known_error": "In our tests on 74 crystals, none a known magnet or with a U, 83 quadrupole couplings lay typically 10% from the measured ones, but small ones can be far off, and in four salts with nearly degenerate d orbitals Fe's Mössbauer splittings were mostly 1.6 to 3 times too large."}, "notes": ["The gradients are for atoms at rest. Vzz is the tensor's principal value of largest size. A coupling is the size of eQVzz/h, for the isotope's tabulated quadrupole moment Q (Stone, IAEA, INDC(NDS)-0833, 2021). A site's number counts its element's sites in the structure's order.", "Spin–orbit coupling is left out, which can move the gradients at and beside I. In our tests it moved some heavy elements' by next to nothing, and Bi's in Bi₂Se₃ by over half.", "The gradients are those of the magnetic state, whose order, uneven filling of the orbitals or slight distortion can give a site a gradient or an asymmetry that the structure's symmetry forbids. Where it makes a site's atoms differ, the largest is given. An NQR line leaves out the hyperfine field of that order, which would split it.", "The remaining notes are on the crystal's structure and ground state.", "r²SCAN+U+rVV10 can choose the wrong magnetic order, or give one to a crystal that really has none."], "caution": "Some of these results are doubtful; see the notes after them.", "values": {"sites": {"Ga": {"Vzz_1e21_V_per_m2": -0.65, "asymmetry": 0.5, "isotope": "69Ga", "quadrupole_coupling_size_MHz": 2.7, "highest_NQR_line_MHz": 1.4}, "V": {"Vzz_1e21_V_per_m2": 0.43, "asymmetry": 0.36, "isotope": "51V", "quadrupole_coupling_size_MHz": 0.542, "highest_NQR_line_MHz": 0.115}, "I1": {"Vzz_1e21_V_per_m2": -9.79, "asymmetry": 0.94, "Vzz_axis": "at 50° to its shortest bond (to V)", "isotope": "127I", "quadrupole_coupling_size_MHz": 163, "highest_NQR_line_MHz": 43.5}, "I2": {"Vzz_1e21_V_per_m2": 8.46, "asymmetry": 0.66, "Vzz_axis": "at 61° to its shortest bond (to V)", "isotope": "127I", "quadrupole_coupling_size_MHz": 141, "highest_NQR_line_MHz": 39.4}}}, "structure": {"cell": {"a": 6.725, "b": 4.108, "c": 7.249, "beta": 91.37}, "sites": [["Ga", "1a", 0, 0, 0], ["V", "1f", 0, 0.5, 0.5], ["I", "2m", 0.2385, 0, 0.3447], ["I", "2n", 0.2474, 0.5, 0.8208]], "relaxed_in": "r²SCAN+U+rVV10 (U = 1 eV on V)", "starting_structure": "a calculated one from the Alexandria database"}, "ground_state": {"method": "r²SCAN+U+rVV10", "program": "dft", "energy_above_hull_meV_per_atom": 68, "magnetic_order": "antiferromagnetic", "kind_of_order_is_decided_in_this_method": false}, "notes_on_the_results": {"notes": ["By Löwdin's projections, I1's p orbital along the axis of Vzz holds 1.81 electrons, and the two across it 1.73 each on average; I2's p orbital along the axis of Vzz holds 1.69 electrons, and the two across it 1.75 each on average. These counts move charge from anions to cations, so they compare only between sites with like neighbours, and to about 0.03 electron. In our tests an imbalance of under 0.2 electron followed the gradient poorly.", "At Ga and V, a coarser mesh of k-points may change the gradient by up to a quarter, or by 0.04 × 10²¹ V/m² where it is small.", "Where the asymmetry is near 1, Vzz's sign and axis say little.", "The remaining notes are on the crystal's structure and ground state.", "The magnetic order is undecided, since the lowest states are too close to rank with confidence.", "The electrons with a U may settle in several states, and this is the lowest that a search found in this cell.", "The crystal comes out as a metal with its U, which suits insulators: a U favours moments, and an order of charges or orbitals that would open a gap can be missed."]}, "run_times": {"this_property": ["r²SCAN+U+rVV10 single point with electric field gradients, 2 runs (12 atoms, spin-polarised): 60 s (224 k-points) and 64 s (504 k-points) on 16 vCPUs (Intel Xeon).", "r²SCAN+U+rVV10 single point (12 atoms, 224 k-points, spin-polarised): 59 s on 16 vCPUs (Intel Xeon).", "Together these used 49 vCPU-minutes."]}}